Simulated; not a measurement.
{"formula": "Ag5IO6", "space_group": "R-3c", "property": "relaxed structure and ground state", "method": {"name": "optB86b-vdW", "program": "VASP 6.6.1", "in_general": "The crystal is relaxed with density functional theory in VASP, a plane-wave PAW code, using optB86b-vdW, a nonlocal van der Waals functional, with spin. DFT starts from a learned potential's guess (PET-MAD or PET-OMat) where that lies near the starting structure, and from the starting structure too where the guess goes far. A few collinear magnetic orders are tried wherever a moment survives, and the relaxation keeps the starting symmetry unless such an order lowers it. All this is at 0 K, for perfectly ordered crystals, without zero-point energy, spin–orbit coupling or a Hubbard U. VASP gives the energies, forces and stresses, and our own optimiser moves the atoms and the cell, with the stress corrected for the finite cutoff."}, "structure": {"cell": {"a": 5.891, "c": 32.807}, "sites": [["Ag", "12c", 0, 0, 0.1473], ["Ag", "18e", 0.2964, 0, 0.25], ["I", "6b", 0, 0, 0], ["O", "36f", 0.0588, 0.2953, 0.4665]], "relaxed_in": "optB86b-vdW", "starting_structure": "a measured one from the Crystallography Open Database", "before_relaxation": {"space_group": "R-3c", "cell": {"a": 5.937, "c": 32.147}, "sites": [["Ag", "12c", 0, 0, 0.1555], ["Ag", "18e", 0.3046, 0, 0.25], ["I", "6b", 0, 0, 0], ["O", "36f", 0.033, 0.2779, 0.4659]]}}, "values": {"volume_Å3_per_atom": 13.69, "density_g_per_cm3": 7.7, "formation_energy_eV_per_atom": -0.251, "band_gap_eV": 0.09, "least_direct_gap_eV": 0.12, "magnetic_order": "none"}, "measured": ["Measured at an unlisted temperature: a = 5.937 Å and c = 32.147 Å (Kovalevskiy and Jansen, Zeitschrift für anorganische und allgemeine Chemie, 2006; COD 1509923). The relaxed volume is 0.5% larger. In the measured cell, the relaxed fractional coordinates put every atom within 0.27 Å of its measured place."], "notes_on_the_results": {"notes": ["Relaxed Ag₅IO₆: space group R-3c, 24 atoms in the primitive cell, 13.69 Å³ per atom, 7.70 g/cm³", "Neighbours: Ag1 has 6 O (3 at 2.47 and 3 at 2.62 Å) and 3 Ag at 2.95 Å. Ag2 has 6 O (2 at 2.18, 2 at 2.79 and 2 at 2.82 Å, the nearest two 161° apart) and 4 Ag (2 at 2.95 and 2 at 3.02 Å). I has 6 O at 1.94 Å [IO₆ octahedron]. O has 1 I at 1.94 Å and 5 Ag (1 at 2.18 and 4 at 2.47 to 2.82 Å).", "DFT ends in this structure both from the starting structure and from a learned potential's guess.", "Formation energy: −0.251 eV per atom, from fcc Ag (space group Fm-3m), solid I₂ (space group Cmce) and O₂ molecules.", "Magnetism: no moments. No lower state came from starting with parallel or opposed spins.", "Band gap (optB86b-vdW): 0.09 eV, indirect, from a point near k = (0, 0.39, 0.25) to Γ. The least direct gap is 0.12 eV, at Γ. Here k is in the reciprocal axes of the conventional cell."]}, "run_times": {"this_calculation": ["VASP, optB86b-vdW single point, 11 runs: from 59 s (24 atoms, 50 k-points, light settings) to 8.3 min (48 atoms, 25 k-points, spin-polarised, light settings) on 32 vCPUs, summing to 28 min.", "The learned potential PET-OMat, finite-difference Hessian to precondition DFT's relaxation, 2 runs (24 atoms): 8 to 9 s each on 4 vCPUs (Intel Xeon).", "VASP, optB86b-vdW relaxation, 2 runs (24 atoms): 8.2 min (64 k-points, 5 steps) and 12 min (32 k-points, 7 steps) on 32 vCPUs (AMD EPYC).", "VASP, optB86b-vdW single point with band energies (24 atoms, 196 k-points, bands at 97 k-points): 10 min on 32 vCPUs (AMD EPYC).", "Together these used 31 vCPU-hours."]}}